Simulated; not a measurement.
{"formula": "Rh4Sn3As", "space_group": "Pm", "property": "electric field gradients and quadrupole couplings", "method": {"name": "r²SCAN", "program": "dft", "known_error": "In our tests on 74 crystals, 83 quadrupole couplings of various elements lay typically 10% from the measured ones, and within 25% four times in five, though small ones can be far off."}, "notes": ["The gradients are for atoms at rest. Vzz is the tensor's principal value of largest size. A coupling is the size of eQVzz/h, for the isotope's tabulated quadrupole moment Q (Stone, IAEA, INDC(NDS)-0833, 2021). A site's number counts its element's sites in the structure's order.", "Spin–orbit coupling is left out, which can move the gradients at and beside Sn. In our tests it moved some heavy elements' by next to nothing, and Bi's in Bi₂Se₃ by over half."], "caution": "Some of these results are doubtful; see the notes after them.", "structure": {"cell": {"a": 5.815, "b": 3.752, "c": 6.54, "beta": 90}, "sites": [["Rh", "1a", 0, 0, 0], ["Rh", "1a", 0.4753, 0, 0.9268], ["Rh", "1b", 0.0033, 0.5, 0.4446], ["Rh", "1b", 0.4865, 0.5, 0.5379], ["Sn", "1a", 0.2958, 0, 0.3075], ["Sn", "1a", 0.7875, 0, 0.6406], ["Sn", "1b", 0.6972, 0.5, 0.1455], ["As", "1b", 0.1938, 0.5, 0.807]], "relaxed_in": "r²SCAN", "starting_structure": "a calculated one from the Open Quantum Materials Database"}, "values": {"sites": {"Rh1": {"Vzz_1e21_V_per_m2": 6.64, "asymmetry": 0.81}, "Rh2": {"Vzz_1e21_V_per_m2": 4.51, "asymmetry": 0.58}, "Rh3": {"Vzz_1e21_V_per_m2": -4.41, "asymmetry": 0.45}, "Rh4": {"Vzz_1e21_V_per_m2": -3.7, "asymmetry": 0.85}, "Sn1": {"Vzz_1e21_V_per_m2": -7.22, "asymmetry": 0.29}, "Sn2": {"Vzz_1e21_V_per_m2": 9.46, "asymmetry": 0.89}, "Sn3": {"Vzz_1e21_V_per_m2": -8.87, "asymmetry": 0.68}, "As": {"Vzz_1e21_V_per_m2": -6.68, "asymmetry": 0.87, "Vzz_axis": "towards a neighbouring Rh", "isotope": "75As", "quadrupole_coupling_size_MHz": 50.3, "highest_NQR_line_MHz": 28.1}}}, "ground_state": {"method": "r²SCAN", "program": "dft", "energy_above_hull_meV_per_atom": 33, "magnetic_order": "none"}, "notes_on_the_results": {"notes": ["By Löwdin's projections, As's p orbital along the axis of Vzz holds 1.16 electrons, and the two across it 1.10 each on average. These counts move charge from anions to cations, so they compare only between sites with like neighbours, and to about 0.03 electron. In our tests an imbalance of under 0.2 electron followed the gradient poorly.", "At Rh1, Rh2, Rh3, Rh4, Sn1, Sn2 and Sn3, a coarser mesh of k-points may change the gradient by up to a quarter, or by 0.04 × 10²¹ V/m² where it is small.", "Where the asymmetry is near 1, Vzz's sign and axis say little."]}, "run_times": {"this_property": ["r²SCAN single point with electric field gradients, 2 runs (8 atoms): 38 s (1,260 k-points) and 67 s (2,700 k-points) on 16 vCPUs (AMD EPYC).", "r²SCAN single point (8 atoms, 616 k-points): 28 s on 16 vCPUs (AMD EPYC).", "Together these used 35 vCPU-minutes."]}}